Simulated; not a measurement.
{"formula": "K3Ho3PaS8", "space_group": "R-3m", "property": "effective masses", "method": {"name": "r²SCAN+rVV10 without spin–orbit coupling or phonons, as the bare bands' conductivity masses, averaged over each edge's carriers at 300 K", "program": "Our DFT code and BoltzTraP2 26.3.1", "known_error": "We have no test on magnets or on bands as narrow as its holes', whose masses depend strongly on the functional, and whose real carriers often hop as small polarons."}, "notes": ["A carrier's mass is the harmonic mean over directions.", "The distance to the next band is the least at one k-point, among the states within 0.1 eV of the edge.", "The masses are averaged over magnetic domains.", "Real 4f levels, which are left out, can lie within the gap, and then take the place of a band edge.", "The moments are held in their order, which a real crystal may have lost at 300 K. Another order, even of nearly the same energy, can halve or double a heavy mass.", "Values are capped at 50 mₑ. A heavier mass is only rough, and the interpolation's noise can make it far too light.", "In reality an actinide's 5f bands are much changed by spin–orbit coupling and by correlation, which are left out, so the figures for any edge that is made of them are only a rough guide.", "The remaining notes are on the crystal's structure and ground state.", "Few compounds of Pa have been made, so a missing competing phase is likelier than usual.", "Ho is calculated as trivalent, with its 4f electrons held in the core, so their moment and levels are left out. Its PAW file is pslibrary's, regenerated with an added f projector that was set by agreement with VASP.", "A partly filled 5f shell has several states in r²SCAN, and a calculation can end in one that is up to 0.1 eV per atom above the lowest, with another gap and another ranking of the magnetic orders.", "r²SCAN puts the filled 5f levels of protactinium too high and the empty ones too low, so the real gap may be much wider than r²SCAN's.", "The ground state's values with spin–orbit coupling are our DFT code's without it, plus the changes that VASP finds in r²SCAN, since our DFT code can't add it with our PAW files that hold 4f electrons in the core.", "r²SCAN+rVV10 can choose the wrong magnetic order, or give one to a crystal that really has none."], "caution": "Some of these results are doubtful; see the notes after them.", "structure": {"cell": {"a": 7.993, "c": 22.027}, "sites": [["K", "9d", 0.5, 0, 0.5], ["Ho", "9e", 0.5, 0, 0], ["Pa", "3a", 0, 0, 0], ["S", "6c", 0, 0, 0.2663], ["S", "18h", 0.1669, 0.8331, 0.0667]], "relaxed_in": "r²SCAN+rVV10", "starting_structure": "a calculated one from the Alexandria database"}, "values": {"electron_mass_mₑ": 0.85, "electron_masses_by_direction_mₑ": {"in the ab plane": 0.84, "along c": 0.88}, "electron_density_of_states_mass_mₑ": 0.78, "effective_density_of_conduction_states_at_300_K_per_cm3": 1.7e+19, "distance_to_the_next_conduction_band_of_its_spin_eV": 0.12, "hole_mass_mₑ": "over 50", "hole_masses_by_direction_mₑ": {"in the ab plane": "over 50", "along c": "over 50"}, "hole_density_of_states_mass_mₑ": 17, "effective_density_of_valence_states_at_300_K_per_cm3": 1.7e+21, "distance_to_the_next_valence_band_of_its_spin_eV": 2.26}, "ground_state": {"method": "r²SCAN+rVV10", "program": "our DFT code", "energy_above_hull_meV_per_atom": 21, "magnetic_order_without_4f_moments": "antiferromagnetic", "kind_of_order_is_decided_in_this_method": false}, "notes_on_the_results": {"notes": ["Holes: 150 mₑ in the ab plane and 750 along c, with a harmonic mean of 200. Their density-of-states mass, with all bands and valleys, is 16.6 mₑ. At the edge's own wavevector, the next band of its spin lies 2.26 eV lower. Among the states within 0.1 eV of the edge, that vertical distance is no smaller.", "The gap of these bands, 0.57 eV, is well under HSE06's, 1.85, so their edges may be other states than the real ones, or have other shapes.", "The magnetic cell is twice as large as the crystal's primitive cell. That folds the bands, so the next band can be the same one, brought from another wavevector.", "The remaining notes are on the crystal's structure and ground state.", "The ground state's moments on protactinium are the spins alone, without the orbital moments that spin–orbit coupling brings. The real moments on protactinium, and their order, may be quite different, or they may vanish.", "The magnetic order is undecided, since the lowest states are too close to rank with confidence. The spins lie 8.0 Å or more apart and hardly couple, so they would be paramagnetic at all but the lowest temperatures.", "The gap depends on the order: in r²SCAN+rVV10 and on the same k-points, another state, with a net moment of 1.0 μB per formula unit, has a gap that is 0.06 eV narrower.", "The ground state's band edges weren't searched for again with spin–orbit coupling, so its gap with that may be too wide."]}, "run_times": {"this_property": ["Our DFT code, r²SCAN+rVV10 single point with band energies, 6 runs (30 atoms, 64 k-points, spin-polarised): from 35 s (bands at 1 k-point) to 5.2 min (bands at 320 k-points) on 16 vCPUs, summing to 17 min.", "BoltzTraP2, band interpolation and Boltzmann transport (30 atoms, 14 bands, 279 irreducible k-points): 5 s on 4 vCPUs (AMD EPYC).", "Together these used 4.6 vCPU-hours."]}}